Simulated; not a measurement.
{"formula": "CdS", "space_group": "P6_3mc", "property": "point defect", "of": {"defect": "Cd vacancy", "site": ["Cd", "2b", "1/3", "2/3", 0.8332]}, "method": {"name": "r²SCAN+rVV10 supercell at one k-point, searched from several starting structures in PBEsol, corrected for its size, and set against HSE06's band edges", "program": "VASP 6.6.1, with our DFT code for the band edges and the permittivity, and pydefect 0.10.1 for the correction", "known_error": "This sort of defect wasn't checked systematically, but donors' levels deeper than 0.1 eV were 0.4 eV from measured ones on average, and anion vacancies' 0.6 eV, and localised holes were up to 0.8 eV too deep; formation energies were 0.5 eV off for Schottky and Frenkel pairs, nearly all in halides, and a like calculation of neutral oxygen vacancies was 0.8 eV off."}, "notes": ["Charges from +2 to −2 were calculated, in a supercell of 84 atoms whose images lie 11.0 Å apart. There, at one mean-value k-point, away from Γ, VASP relaxed 30 defect structures with PBEsol, and then, with r²SCAN+rVV10, the best at each charge that the defect held. A relaxation stops, often at its first step in the second functional, once it is predicted to gain under 4 meV more in the first or 8 meV in the second, and that gain is counted. One that runs out of steps may have up to 50 meV left. The size correction (after Kumagai and Oba) uses a static permittivity of 8.8 to 8.9 by axis. Of three sites it is on the one that is lowest at a charge of −2, by 0.02 and 0.04 eV in PBEsol. Its other charges were started only there, and on another site its levels may differ.", "At a charge of 0 or above, the vacancy's holes can bond the anions around it in many ways. So further starting structures brought those anions together, or moved one towards the empty site. The most promising new structures, if any, were also relaxed in r²SCAN+rVV10, and count where it finds them clearly lower. A still lower one isn't ruled out.", "Only the nearest neighbours are listed, so longer bonds may be left out.", "The remaining notes are on the crystal's structure and ground state.", "A crystal with this formula and space group has been made, but this one began from another, predicted structure, and needn't have the same arrangement of atoms.", "The gap in r²SCAN+rVV10 is typically 20 to 30% too narrow, by our tests."], "caution": "Some of these results are doubtful; see the notes after them.", "values": {"host_band_gap_eV": 2.17, "stable_charges": [2, -1, -2], "further_charges_may_be_stable": true, "transition_levels": [{"charges": "+2/-1", "above_valence_band_eV": null, "below_conduction_band_eV": null}, {"charges": "-1/-2", "above_valence_band_eV": 1.2, "below_conduction_band_eV": 0.97, "kind": "hole localised at the defect"}], "formation_energy_with_fermi_level_at_valence_band_top_eV": {"+2": 1.34, "+1": 2.25, "0": 2.69, "-1": 3.27, "-2": 4.48}, "formation_energy_with_fermi_level_in_mid_gap_eV": 2.19, "growth_for_these_energies": {"favours_the_defect": "most", "chemical_potentials_from_elements_at_0_K_eV": {"Cd": -1.57}, "in_equilibrium_with": ["elemental S"]}, "opposite_growth": {"chemical_potentials_from_elements_at_0_K_eV": {"Cd": 0.0}, "in_equilibrium_with": ["elemental Cd"], "adds_to_formation_energy_eV": 1.57}, "unpaired_electrons": {"+2": 0, "-1": 1, "-2": 0}, "capture_of_a_carrier": {"charge_before": -1, "captures": "electron", "zero_phonon_line_eV": 0.97, "relaxation_energy_eV": 0.49, "mean_phonon_energy_meV": 20, "huang_rhys_factor": 24.9, "classical_barrier_to_nonradiative_capture_eV": 0.11, "emission_peak_if_radiative_eV": 0.47, "emission_width_at_300_K_eV": 0.38}}, "structure": {"cell": {"a": 4.139, "c": 20.245}, "sites": [["Cd", "2a", 0, 0, 0], ["Cd", "2b", "1/3", "2/3", 0.1665], ["Cd", "2b", "1/3", "2/3", 0.8332], ["S", "2a", 0, 0, 0.1252], ["S", "2b", "1/3", "2/3", 0.2917], ["S", "2b", "1/3", "2/3", 0.9584]], "relaxed_in": "r²SCAN+rVV10", "starting_structure": "a calculated one from the Alexandria database"}, "ground_state": {"method": "r²SCAN+rVV10", "program": "our DFT code", "energy_above_hull_meV_per_atom": 0, "magnetic_order": "none"}, "notes_on_the_results": {"notes": ["Aligned by the mean electrostatic potential, HSE06's valence-band top lies 0.37 eV below r²SCAN+rVV10's, and its conduction-band bottom 0.26 eV above r²SCAN+rVV10's, whose gap is 1.53 eV with the supercell's settings. Unless it is said below, a deep level stays put while those edges move, so its depth changes by that edge's shift.", "The level (+2/−1) isn't settled, since if the localised hole comes out too deep, it comes out too near the valence band. The crossing (+2/−2) doesn't depend on that, and lies 0.78 eV above the valence-band top. At the level (−1/−2) the hole is localised on a single S (one with 3 Cd neighbours). Its energy is taken from the orbital that it empties, in the distorted cell with that orbital filled, since r²SCAN would spread it out, and moves with the valence-band top from r²SCAN to HSE06.", "At a charge of −2, its 4 nearest S (at first 2.53 Å away) move about 0.25 Å inwards. At a charge of +2, one S atom nearby moves 2.4 Å, into the empty site, and then has 2 S at 2.09 Å. At a charge of −1 the defect has the localised hole. 66% of its orbital is on one S. The S's 3 bonds to Cd, of 2.48 Å, lengthen by 0.08 Å. The S moves 0.40 Å relative to those neighbours.", "At a charge of 0 it or the atoms near it can rearrange, but the best such structure that was found misses being stable by 0.06 eV where it comes nearest: one S atom nearby moves 1.0 Å towards the site, and then has 1 S at 2.10 Å and 1 Cd at 2.56 Å, while one other S atom moves 1.0 Å towards the site.", "At a charge of −1 the defect can capture an electron from the conduction-band bottom, which frees 0.97 eV. The atoms then move, by 5.4 amu^½ Å in mass-weighted distance, and give 0.49 eV to phonons, so the emission peaks at 0.47 eV. Of that relaxation, 0.10 eV is the correction for the cell's size, mostly for the ions' polarisation beyond it. The motion and its forces are only those within the cell. By the forces that set off that motion, the phonons' mean energy is 20 meV, and so the Huang–Rhys factor is 25. That makes the band 0.23 eV wide at half its height in the cold, and 0.38 eV at 300 K. The two states' parabolas cross 0.11 eV up, which is the classical barrier to capture without light. Any error in HSE06's gap passes into these energies. Stiff modes rule the phonons' mean energy, so the Huang–Rhys factor is a lower bound. In our tests in GaN, this method's emission peaks were 0.15 to 0.9 eV too low.", "These numbers aren't settled, and are only for information. Counted from the valence-band top, the runs put the level (+2/−1) at 0.64 eV."]}, "run_times": {"this_property": ["Our DFT code, r²SCAN single point, 2 runs (12 atoms): 14 s (72 k-points) and 17 s (162 k-points) on 4 vCPUs (Intel Xeon).", "Our DFT code, r²SCAN single point with band energies, 2 runs (12 atoms, 72 k-points): 14 s (bands at 3 k-points) and 25 s (bands at 32 k-points) on 4 vCPUs (Intel Xeon).", "Our DFT code, HSE06 single point (12 atoms, 72 k-points): 48 s on 16 vCPUs (AMD EPYC).", "Our DFT code, r²SCAN single point with band energies (12 atoms, 98 k-points, bands at 4 k-points): 17 s on 4 vCPUs (AMD EPYC).", "Our DFT code, r²SCAN DFPT Γ-point phonons, permittivity and Born charges with their ground state (12 atoms, 98 k-points, 200-point k-mesh for the density and further k-points of its own for the field's response): 59 s on 16 vCPUs (AMD EPYC).", "pydefect, finite-size charge corrections, 35 runs: 2 to 7 s each on 4 vCPUs (AMD EPYC), summing to 1.8 min.", "Its runs, timed or not, include those on the perfect crystal, and any on an element, but not those behind its hull of competing phases."]}}